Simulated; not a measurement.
{"formula": "AgIrTeO6", "space_group": "P-31c", "property": "Bader charges", "method": {"name": "r²SCAN, with Bader's analysis of the density", "program": "our DFT code", "known_error": "In our tests on over 100 crystals, our DFT code's and VASP's mean charges of an element differed by 0.01 e in the median, and by about 0.3 e at most, in perchlorates, where our DFT code's match a calculation with all the electrons."}, "notes": ["A Bader charge is not an oxidation state: in a salt it's usually smaller, and in an alloy it also counts how the atoms share the space.", "Our own script averages the atoms' charges, and gives any maximum of the density on a bond between two like atoms of a non-metal or metalloid to those atoms.", "The values leave out spin–orbit coupling.", "The remaining notes are on the crystal's structure and ground state.", "The magnetic orders were compared without spin–orbit coupling, which is strong on Ir, and can change which is lowest.", "r²SCAN can choose the wrong magnetic order, or give one to a crystal that really has none."], "caution": "The crystal's structure or ground state is in some doubt; see the notes after the results.", "values": {"mean_charges_e": {"Ag": 0.93, "Ir": 2.0, "Te": 3.24, "O": -1.03}, "mean_basin_volumes_Å3": {"Ag": 17.1, "Ir": 11.7, "Te": 9.3, "O": 13.0}}, "structure": {"cell": {"a": 5.224, "c": 9.811}, "sites": [["Ag", "2b", 0, 0, 0], ["Ir", "2c", "1/3", "2/3", 0.25], ["Te", "2d", "2/3", "1/3", 0.25], ["O", "12i", -0.0008, 0.3734, 0.1404]], "relaxed_in": "r²SCAN", "starting_structure": "a calculated one from the Alexandria database"}, "ground_state": {"method": "r²SCAN", "program": "our DFT code", "energy_above_hull_meV_per_atom": 22, "magnetic_order": "antiferromagnetic", "kind_of_order_is_decided_in_this_method": false}, "notes_on_the_results": {"notes": ["The remaining notes are on the crystal's structure and ground state.", "The magnetic order is undecided, since the states that were compared may fill their orbitals differently.", "Without a U, the gap in r²SCAN of a compound with moments on an open d shell can be several times too narrow."]}, "run_times": {"this_property": ["Our DFT code, r²SCAN single point with Bader charges (18 atoms, 405 k-points, spin-polarised): 2.2 min on 16 vCPUs (AMD EPYC)."]}}